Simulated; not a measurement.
{"formula": "SrPbI4", "space_group": "P2/m", "property": "spin–orbit splittings at the band edges", "method": {"name": "r²SCAN with spin–orbit coupling", "program": "dft", "known_error": "In our tests on 11 semiconductors with no atom heavier than tellurium, r²SCAN's split-off energies were typically 5% under the measured ones (in Carrier and Wei, arXiv:cond-mat/0403409), while its gaps are usually too narrow, and its spin splittings have had only one test against measurement (Sakano et al., arXiv:1205.3005)."}, "notes": ["The bands, and so the gap, were made self-consistent with spin–orbit coupling, with no atom moved.", "The crystal has an inversion, which with time reversal keeps every level twofold, so no band's spins are split.", "Coordinates of k are in the reciprocal axes of the conventional cell.", "The remaining notes are on the crystal's structure and ground state.", "Without spin–orbit coupling, the gap in r²SCAN+rVV10 of a halide of Tl or Pb is typically about 10% too narrow.", "With spin–orbit coupling a gap in r²SCAN+rVV10 is usually too narrow, so it needn't be nearer the real one than the gap without."], "values": {"r²SCAN_gap_without_the_coupling_eV": 3.22, "r²SCAN_gap_with_the_coupling_eV": 2.55, "valence_top_at": "zone-boundary point k = (0, 0, 0.5)", "conduction_bottom_at": "near k = (0.21, 0, 0.08)", "valence_spin_splitting_meV": 0, "valence_spin_splitting_coefficient_α_eV_Å": 0, "conduction_spin_splitting_meV": 0, "conduction_spin_splitting_coefficient_α_eV_Å": 0}, "structure": {"cell": {"a": 6.992, "b": 4.652, "c": 8.087, "beta": 90.17}, "sites": [["Sr", "1a", 0, 0, 0], ["Pb", "1f", 0, 0.5, 0.5], ["I", "2m", 0.2616, 0, 0.3365], ["I", "2n", 0.2636, 0.5, 0.8302]], "relaxed_in": "r²SCAN+rVV10", "starting_structure": "a calculated one from the Alexandria database"}, "ground_state": {"method": "r²SCAN+rVV10", "program": "dft", "energy_above_hull_meV_per_atom": 7, "magnetic_order": "none"}, "notes_on_the_results": {"notes": ["Without the coupling, neither edge is a threefold level that lies clear of the other bands, so no split-off energy is given."]}, "run_times": {"this_property": ["r²SCAN single point, 2 runs (6 atoms): 7 s (48 k-points) and 12 s (144 k-points) on 4 vCPUs (AMD EPYC).", "r²SCAN single point with band energies, 2 runs (6 atoms, 48 k-points): 8 s (bands at 40 k-points) and 13 s (bands at 100 k-points) on 4 vCPUs (AMD EPYC).", "r²SCAN+SOC single point with band energies (6 atoms, 48 k-points, with a search for the band edges over many further k-points): 11 s on 16 vCPUs (AMD EPYC).", "Together these used 5.6 vCPU-minutes."]}}